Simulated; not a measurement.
{"title": "The residual resistivity of Ir (fcc) with W on sites of Ir, 12.0 for each 100 of all its sites", "composition, at.%": {"Ir": 88.0, "W": 12.0}, "the perfect crystal": "Ir (fcc), Fm-3m (225)", "series": ["The residual resistivity of Ir (fcc) with W on sites of Ir", "The residual resistivity of Ir (fcc) with defects, about 12 for each 100 of all the crystal's sites", "The residual resistivity of metals with W on sites of the host, about 12 for each 100 of all the crystal's sites"], "method": "The Kubo–Greenwood formula, summed by our own script on the levels and velocities of plane-wave PAW DFT in VASP 6.6.1, in r²SCAN, PBEsol and LDA, all on structures that PBEsol relaxed at 400 eV on 2×2×2 k-points. Each method has one self-consistent run on each cell, on 8 other inequivalent k-points, at 400 eV, with a Gaussian smearing of 0.1 eV and the PBE PAW datasets W and Ir. The runs have no spin, and no moments were tried. A periodic cell conducts perfectly by itself, so each one's conductivity, as a mean over directions, was summed with an added scattering rate η of 0.1 to 0.5 eV (a Lorentzian's half width), and fitted to 1/(ρ + aη) + cη. The result is the cells' mean ρ, and the extrapolation is our own. The atoms are at rest, so it leaves out phonons, as well as grain boundaries, surfaces, spin–orbit coupling and localisation beyond the cell.", "structures found by": "Three supercells of different shapes each had 208 Ir sites. In each, 25 random Ir atoms were replaced by W. Each cell was shaken and relaxed on the learned potential PET-MAD, and PBEsol then relaxed its atoms and its cell. The disorder is frozen in, and wasn't annealed. We didn't calculate whether the crystal would hold so much, or would hold it in this form, so a real film may instead have other defects, clusters or a second phase.", "our tests": "We compared about 680 of our results with about 3 defects for each 100 sites, in PBEsol, with the dilute limit by another method and program, which they needn't match exactly. In hosts with ample carriers, about 530 defects with no spin gave a median of 0.99 times that limit, with four fifths between 0.78 and 1.22 times, and all between 0.3 and 2.5. Another 70 weak scatterers, whose limit is under 5 µΩ·cm, gave 0.8 to 2.3 times, and 34 that were run with spin 0.2 to 1.9. In semimetals and other hosts with few carriers, 46 gave 0.1 to 3.3 times. That leaves out the cases that we call unresolved and ten whose guests lay in another place, and no larger amount was compared. The functionals share these errors, so their spread is no bound on them.", "lab check": "This method narrowly passed its lab check on crystals. r²SCAN (or PBEsol, for three with moments) was off by a factor of 1.32 on average, where our limit for passing is 1.35, against the measured residual resistivities of 21 crystals with 2 to 26% of vacancies or solutes. It gave 0.6 to 1.3 times the measured value, but 3.5 times for one nitride whose perfect crystal is unstable. It put in the right order all ten pairs that differ only in amount, and whose measured values differ by over 20%. None had interstitials or exchanged atoms, and none was of NiAl, TiN, Ru, Mo, Rh or Ir.", "doubts": ["Spin–orbit coupling, which these values lack, raised the resistivity of a lone defect of their sort by 26% in our other runs."], "results": {"r²SCAN": {"the residual resistivity, in µΩ·cm": 29.4, "the same from each cell alone, µΩ·cm": [31.8, 29.0, 27.4], "the same from η of 0.2 to 0.6 eV, µΩ·cm": 30.3, "the same for the perfect crystal, which should give zero, µΩ·cm": 0.1, "states at the Fermi level, per eV and atom": 0.77, "the perfect crystal's states there": 0.81}, "PBEsol": {"the residual resistivity, in µΩ·cm": 28.1, "the same from each cell alone, µΩ·cm": [30.0, 28.1, 26.2], "the same from η of 0.2 to 0.6 eV, µΩ·cm": 29.0, "the same for the perfect crystal, which should give zero, µΩ·cm": 0.1, "states at the Fermi level, per eV and atom": 0.81, "the perfect crystal's states there": 0.84}, "LDA": {"the residual resistivity, in µΩ·cm": 27.3, "the same from each cell alone, µΩ·cm": [29.5, 26.9, 25.6], "the same from η of 0.2 to 0.6 eV, µΩ·cm": 28.2, "the same for the perfect crystal, which should give zero, µΩ·cm": 0.1, "states at the Fermi level, per eV and atom": 0.81, "the perfect crystal's states there": 0.84}}, "the methods' range, as % of their mean": 7, "the resistivity over the number of defects for each 100 of all the sites, µΩ·cm": {"r²SCAN": 2.4, "PBEsol": 2.3, "LDA": 2.3}, "each element's rough share of the states at the Fermi level within the atoms' spheres, in r²SCAN, %": {"Ir": 91, "W": 9}, "the relaxed cells, in PBEsol": {"density, g/cm³": 22.3, "the perfect crystal's density, g/cm³": 22.6, "swelling over the perfect crystal with as many sites, % by volume (unsure by 0.5 points or more)": 0.9, "the largest principal strain of any cell against the perfect crystal, at equal volumes, % (unsure by up to 2 points)": 0.1, "rms move of the atoms from their sites, Å": 0.04, "shortest and typical distance from an atom of the first element to the nearest of the second, Å": {"W–W": [2.69, 2.83], "W–Ir": [2.62, 2.66], "Ir–Ir": [2.65, 2.69]}}, "the first cell": {"vectors, Å": [[3.847, -9.617, 9.613], [3.85, -7.695, -11.538], [13.457, 5.765, -0.002]], "atoms, Å": [["W", 15.37, -13.52, -1.96], ["W", 19.25, -9.64, -1.9], ["W", 15.39, -11.45, -0.01], ["W", 7.73, -5.83, -9.62], ["W", 5.78, -9.61, -7.75], ["W", 11.53, -3.9, -7.66], ["W", 5.78, -11.58, -5.74], ["W", 15.36, -5.76, -1.92], ["W", 9.61, -13.4, -0.01], ["W", 5.77, -7.71, -5.74], ["W", 7.7, -9.61, -1.93], ["W", 13.47, -9.61, 3.82], ["W", 5.78, -5.78, -3.87], ["W", 9.65, -3.92, -1.96], ["W", 17.3, -3.85, 5.76], ["W", 19.19, -7.68, 3.83], ["W", 5.76, -3.86, -1.9], ["W", 7.64, -1.87, -1.94], ["W", 9.65, 0.04, -1.97], ["W", 3.85, -7.68, 0.01], ["W", 9.65, -1.93, 0.1], ["W", 9.57, -7.72, 5.76], ["W", 11.52, -5.79, 5.77], ["W", 13.49, -3.84, 5.78], ["W", 11.55, 3.83, -0.01], ["Ir", 17.26, -3.86, -9.61], ["Ir", 17.34, -5.77, -7.68], ["Ir", 17.3, -7.66, -5.76], ["Ir", 15.39, -11.56, -3.86], ["Ir", 17.31, -9.62, -3.84], ["Ir", 19.22, -7.7, -3.86], ["Ir", 17.27, -11.56, -1.93], ["Ir", 11.55, -5.74, -9.62], ["Ir", 13.42, -3.84, -9.62], ["Ir", 15.35, -1.96, -9.68], ["Ir", 9.6, -9.62, -7.67], ["Ir", 11.53, -7.72, -7.7], ["Ir", 13.46, -5.75, -7.69], ["Ir", 15.4, -3.86, -7.66], ["Ir", 9.62, -11.55, -5.77], ["Ir", 11.53, -9.6, -5.79], ["Ir", 13.45, -7.69, -5.77], ["Ir", 15.37, -5.8, -5.78], ["Ir", 17.33, -3.86, -5.79], ["Ir", 9.62, -13.46, -3.84], ["Ir", 11.53, -11.52, -3.87], ["Ir", 13.47, -9.62, -3.85], ["Ir", 15.39, -7.68, -3.86], ["Ir", 17.31, -5.78, -3.85], ["Ir", 9.63, -15.35, -1.88], ["Ir", 11.52, -13.49, -1.87], ["Ir", 13.48, -11.54, -1.89], ["Ir", 15.38, -9.6, -1.9], ["Ir", 17.3, -7.7, -1.92], ["Ir", 17.33, -9.62, -0.02], ["Ir", 19.25, -7.69, -0.02], ["Ir", 5.78, -7.69, -9.62], ["Ir", 9.67, -3.84, -9.63], ["Ir", 7.67, -7.71, -7.68], ["Ir", 9.64, -5.76, -7.72], ["Ir", 13.44, -1.94, -7.72], ["Ir", 15.38, 0.04, -7.7], ["Ir", 7.63, -9.63, -5.77], ["Ir", 9.63, -7.69, -5.79], ["Ir", 11.54, -5.77, -5.78], ["Ir", 13.5, -3.86, -5.8], ["Ir", 15.39, -1.9, -5.79], ["Ir", 7.69, -11.54, -3.84], ["Ir", 9.62, -9.61, -3.84], ["Ir", 11.54, -7.71, -3.82], ["Ir", 13.47, -5.77, -3.84], ["Ir", 15.38, -3.87, -3.81], ["Ir", 7.69, -13.46, -1.92], ["Ir", 9.66, -11.53, -1.92], ["Ir", 11.52, -9.62, -1.91], ["Ir", 13.49, -7.71, -1.93], ["Ir", 17.29, -3.86, -1.92], ["Ir", 7.69, -15.38, 0.0], ["Ir", 11.54, -11.55, 0.0], ["Ir", 13.48, -9.61, 0.0], ["Ir", 15.36, -7.67, -0.03], ["Ir", 17.3, -5.79, -0.01], ["Ir", 13.48, -11.56, 1.92], ["Ir", 15.38, -9.64, 1.95], ["Ir", 17.32, -7.69, 1.92], ["Ir", 3.85, -7.7, -7.68], ["Ir", 5.79, -5.76, -7.71], ["Ir", 7.68, -3.87, -7.7], ["Ir", 7.68, -5.78, -5.79], ["Ir", 9.66, -3.86, -5.8], ["Ir", 11.54, -1.95, -5.78], ["Ir", 13.49, 0.01, -5.8], ["Ir", 5.76, -9.62, -3.86], ["Ir", 7.71, -7.69, -3.87], ["Ir", 9.62, -5.77, -3.85], ["Ir", 11.53, -3.84, -3.84], ["Ir", 13.47, -1.94, -3.88], ["Ir", 15.38, 0.0, -3.86], ["Ir", 5.79, -11.52, -1.9], ["Ir", 9.63, -7.73, -1.91], ["Ir", 11.54, -5.76, -1.93], ["Ir", 13.48, -3.87, -1.93], ["Ir", 15.37, -1.96, -1.89], ["Ir", 7.71, -11.56, -0.02], ["Ir", 9.58, -9.62, -0.01], ["Ir", 11.53, -7.68, 0.01], ["Ir", 13.47, -5.78, -0.02], ["Ir", 15.38, -3.85, 0.02], ["Ir", 7.7, -13.48, 1.94], ["Ir", 9.63, -11.56, 1.9], ["Ir", 11.56, -9.62, 1.94], ["Ir", 13.48, -7.72, 1.92], ["Ir", 15.4, -5.79, 1.91], ["Ir", 17.3, -3.84, 1.91], ["Ir", 15.36, -7.69, 3.86], ["Ir", 17.32, -5.78, 3.86], ["Ir", 3.85, -5.77, -5.76], ["Ir", 5.77, -3.87, -5.78], ["Ir", 7.69, -1.92, -5.75], ["Ir", 3.86, -7.68, -3.85], ["Ir", 7.68, -3.84, -3.81], ["Ir", 9.63, -1.92, -3.82], ["Ir", 11.54, -0.01, -3.85], ["Ir", 13.49, 1.9, -3.86], ["Ir", 5.77, -7.69, -1.92], ["Ir", 7.68, -5.76, -1.93], ["Ir", 11.48, -1.91, -1.92], ["Ir", 13.5, 0.01, -1.91], ["Ir", 5.76, -9.6, -0.02], ["Ir", 7.69, -7.69, -0.02], ["Ir", 9.62, -5.76, 0.0], ["Ir", 11.52, -3.84, -0.01], ["Ir", 13.45, -1.93, 0.0], ["Ir", 15.39, -0.06, -0.01], ["Ir", 5.79, -11.53, 1.96], ["Ir", 7.71, -9.62, 1.91], ["Ir", 9.61, -7.71, 1.94], ["Ir", 11.51, -5.77, 1.94], ["Ir", 13.45, -3.86, 1.92], ["Ir", 15.39, -1.93, 1.92], ["Ir", 7.67, -11.55, 3.83], ["Ir", 9.61, -9.57, 3.85], ["Ir", 11.54, -7.66, 3.84], ["Ir", 13.46, -5.74, 3.85], ["Ir", 15.37, -3.83, 3.86], ["Ir", 13.45, -7.74, 5.76], ["Ir", 15.41, -5.76, 5.74], ["Ir", 3.88, -3.85, -3.87], ["Ir", 5.77, -1.93, -3.84], ["Ir", 7.71, -0.02, -3.87], ["Ir", 3.85, -5.76, -1.94], ["Ir", 11.52, 1.92, -1.91], ["Ir", 13.47, 3.86, -1.91], ["Ir", 5.75, -5.78, -0.01], ["Ir", 7.75, -3.81, -0.06], ["Ir", 11.53, -0.03, -0.01], ["Ir", 13.45, 1.96, 0.01], ["Ir", 5.74, -7.71, 1.91], ["Ir", 7.68, -5.77, 1.93], ["Ir", 9.62, -3.84, 1.91], ["Ir", 11.55, -1.91, 1.9], ["Ir", 13.48, 0.01, 1.92], ["Ir", 5.76, -9.62, 3.84], ["Ir", 7.71, -7.7, 3.86], ["Ir", 9.62, -5.79, 3.89], ["Ir", 11.55, -3.87, 3.87], ["Ir", 13.46, -1.93, 3.9], ["Ir", 15.38, 0.0, 3.86], ["Ir", 5.76, -11.54, 5.76], ["Ir", 7.7, -9.61, 5.78], ["Ir", 15.39, -1.95, 5.76], ["Ir", 11.55, -7.69, 7.68], ["Ir", 13.46, -5.77, 7.71], ["Ir", 15.4, -3.86, 7.68], ["Ir", 1.92, -3.85, -1.91], ["Ir", 3.85, -1.97, -1.94], ["Ir", 5.76, 0.0, -1.91], ["Ir", 3.85, -3.84, 0.0], ["Ir", 5.79, -1.96, -0.02], ["Ir", 7.71, -0.09, -0.02], ["Ir", 9.62, 1.93, 0.02], ["Ir", 3.84, -5.76, 1.9], ["Ir", 5.76, -3.85, 1.93], ["Ir", 7.71, -1.94, 1.91], ["Ir", 9.61, -0.01, 1.91], ["Ir", 11.52, 1.92, 1.91], ["Ir", 3.85, -7.7, 3.86], ["Ir", 5.78, -5.79, 3.84], ["Ir", 7.68, -3.86, 3.83], ["Ir", 9.61, -1.93, 3.84], ["Ir", 11.55, -0.06, 3.86], ["Ir", 5.78, -7.73, 5.76], ["Ir", 7.7, -5.77, 5.76], ["Ir", 9.62, -3.86, 5.77], ["Ir", 11.52, -1.97, 5.74], ["Ir", 5.74, -9.6, 7.7], ["Ir", 7.68, -7.67, 7.69], ["Ir", 9.63, -5.76, 7.67], ["Ir", 1.95, -1.93, -0.01], ["Ir", 3.84, 0.0, 0.02], ["Ir", 5.75, 1.94, 0.0], ["Ir", 1.9, -3.83, 1.95], ["Ir", 3.83, -1.94, 1.95], ["Ir", 5.76, 0.02, 1.92], ["Ir", 3.81, -3.82, 3.88], ["Ir", 3.86, -5.75, 5.76], ["Ir", 3.84, -7.69, 7.68], ["Ir", 21.13, -11.54, -1.91]]}, "run_times": ["relaxations with the learned potential PET-MAD, and not DFT, 4 runs (208 atoms): 22 to 32 s each on 4 vCPUs (AMD EPYC, Intel Xeon).", "PBEsol relaxation, in VASP, 4 runs (208 atoms): 1,807 to 3,692 s each on 32 vCPUs (AMD EPYC).", "r²SCAN single point with optical matrix elements, in VASP, 6 runs (208 atoms): 3,081 to 15,230 s each on 32 vCPUs (AMD EPYC, Intel Xeon).", "PBEsol single point with optical matrix elements, in VASP, 6 runs (208 atoms): 2,370 to 7,696 s each on 32 vCPUs (AMD EPYC).", "LDA single point with optical matrix elements, in VASP, 6 runs (208 atoms): 1,721 to 5,719 s each on 32 vCPUs (AMD EPYC, Intel Xeon)."]}